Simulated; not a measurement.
{"formula": "MgCd4Te5", "space_group": "I-4m2", "property": "Seebeck coefficient against doping and temperature", "of": {"carriers": "holes"}, "method": {"name": "Boltzmann equation at a constant relaxation time, on HSE06's bands with spin–orbit coupling, as our own script fitted them to its levels and r²SCAN's", "program": "The DFT code and BoltzTraP2 26.3.1", "known_error": "In our only tests with gaps over 1 eV in r²SCAN, on three oxides and TiCoSb, whose gaps reach 2.2 eV, it fell short of all 14 measured coefficients, typically by a third. Our checks add no k-points between the lines that a note describes, so a value can occasionally be off by several times what they show, above all where many bands cross near an edge, as in a supercell."}, "notes": ["Each mass is that of one parabolic band with as many holes and the same conductivity or Seebeck coefficient.", "The values without an axis are for grains of all orientations side by side.", "While one sign of carrier conducts, the coefficient depends on how the relaxation time changes with energy, and not on its length. The second set of values has scattering in proportion to the density of states, which in doped crystals missed measurements by more, nearly always falling short, and sometimes had the wrong sign.", "The highest power factor is sought among the dopings of 10¹⁷ to 10²¹ per cm³ that give the coefficient the carriers' own sign, and leave the Fermi level within 0.5 eV of the gap.", "Doping only moves the Fermi level in the static crystal's bands, which is crude at 10²¹ per cm³. Phonon drag and polarons are left out, and whether the crystal can be so doped or so heated isn't calculated.", "The remaining notes are on the crystal's structure and ground state.", "The gap in r²SCAN+rVV10 is typically 20 to 30% too narrow, by our tests.", "With spin–orbit coupling a gap in r²SCAN+rVV10 is usually too narrow, so it needn't be nearer the real one than the gap without."], "values": {"net_doping_per_cm3": [1e+18, 1e+19, 1e+20, 1e+21], "seebeck_coefficient_microvolt_per_K": {"300 K": [477, 282, 111, 27], "600 K": [567, 370, 183, 57], "900 K": [624, 426, 235, 86]}, "seebeck_coefficient_with_scattering_by_density_of_states_microvolt_per_K": {"300 K": [408, 221, 71, 8], "600 K": [510, 314, 134, 21], "900 K": [565, 368, 179, 36]}, "seebeck_coefficient_by_axis_microvolt_per_K": {"a": {"300 K": [480, 286, 119, 27], "600 K": [577, 380, 193, 56], "900 K": [632, 434, 241, 86]}, "c": {"300 K": [470, 274, 89, 26], "600 K": [540, 342, 152, 63], "900 K": [598, 401, 212, 90]}}, "conductivity_over_relaxation_time_1e18_per_ohm_m_s": {"300 K": [0.046, 0.45, 4.2, 31], "600 K": [0.04, 0.4, 3.8, 29], "900 K": [0.036, 0.36, 3.5, 28]}, "conductivity_over_relaxation_time_by_axis_1e18_per_ohm_m_s": {"a": {"300 K": [0.048, 0.47, 4.5, 36], "600 K": [0.045, 0.44, 4.3, 35], "900 K": [0.042, 0.42, 4.1, 34]}, "c": {"300 K": [0.042, 0.41, 3.6, 19], "600 K": [0.032, 0.31, 2.7, 17], "900 K": [0.025, 0.25, 2.3, 16]}}, "undoped_seebeck_coefficient_microvolt_per_K": {"900 K": -604}, "undoped_seebeck_coefficient_with_scattering_by_density_of_states_microvolt_per_K": {"900 K": -874}, "undoped_seebeck_coefficient_by_axis_microvolt_per_K": {"a": {"900 K": -565}, "c": {"900 K": -693}}, "undoped_conductivity_over_relaxation_time_1e18_per_ohm_m_s": {"900 K": 0.00025}, "undoped_conductivity_over_relaxation_time_by_axis_1e18_per_ohm_m_s": {"a": {"900 K": 0.00026}, "c": {"900 K": 0.00023}}, "undoped_carriers_of_each_sign_per_cm3": {"900 K": 1100000000000000.0}, "fermi_level_below_the_valence_band_top_eV": {"300 K": [-0.07, -0.01, 0.08, 0.35], "600 K": [-0.21, -0.09, 0.05, 0.34], "900 K": [-0.37, -0.19, 0.01, 0.32]}, "conductivity_mass_in_electron_masses": {"300 K": [0.62, 0.62, 0.67, 0.92], "600 K": [0.7, 0.7, 0.74, 0.97], "900 K": [0.78, 0.78, 0.81, 1.0]}, "seebeck_mass_in_electron_masses": {"300 K": [0.88, 0.88, 0.88, 0.89], "600 K": [0.89, 0.89, 0.89, 0.97], "900 K": [0.92, 0.92, 0.93, 1.0]}, "highest_power_factor_over_relaxation_time_1e10_W_per_m_K2_s": {"300 K": 5.5, "600 K": 13, "900 K": 24}, "doping_at_that_power_factor_per_cm3": {"300 K": 6e+19, "600 K": 2e+20, "900 K": 4e+20}, "seebeck_coefficient_at_that_power_factor_microvolt_per_K": {"300 K": 146, "600 K": 146, "900 K": 137}, "gap_of_these_bands_eV": 1.56}, "structure": {"cell": {"a": 4.602, "c": 32.477}, "sites": [["Mg", "2a", 0, 0, 0], ["Cd", "4e", 0, 0, 0.1997], ["Cd", "4e", 0, 0, 0.4009], ["Te", "2c", 0, 0.5, 0.25], ["Te", "4f", 0, 0.5, 0.0484], ["Te", "4f", 0, 0.5, 0.6494]], "relaxed_in": "r²SCAN+rVV10", "starting_structure": "a calculated one, made by putting other elements into a structure from the Materials Project or the Crystallography Open Database and relaxing it with the learned potential PET-OMat"}, "ground_state": {"method": "r²SCAN+rVV10", "program": "dft", "energy_above_hull_meV_per_atom": 1, "magnetic_order": "none"}, "notes_on_the_results": {"notes": ["The bands are r²SCAN's, corrected by a fit to HSE06's own levels at 36 k-points. Near the edges the fit misses a point that is left out of it by about 1 meV, on average.", "The bands have a gap of 1.56 eV, against a gap of 1.26 eV in r²SCAN with spin–orbit coupling.", "The sums count the calculated bands' states within 1.2 eV of the band edges, with BoltzTraP2's limit on the Fermi function's argument (fd._FD_XMAX) set to 60. For the second set, our script finds the mean squared velocity at each energy in bins of 0.005 meV, on up to eight randomly shifted k-meshes.", "BoltzTraP2 interpolated the bands from 274 k-points that symmetry leaves distinct, and misses further points near the edges by about 1 meV. The crystal's lattice planes lie up to 16.2 Å apart, so each k-point near a band edge was put on a line of 16 across the zone, at right angles to those planes. As a check, the sums were repeated with lines of half as many, and with a Fourier series that is smoother from one line to the next, each time with other random shifts. That changes the given tables of Seebeck coefficients and conductivities by 3% or less, with a coefficient's size taken as at least 86 μV/K and at most 500.", "The undoped values hang on the gap, and the coefficient above all on the assumption that electrons and holes have the same relaxation time. At 900 K they hold only for a perfect crystal, since a real one's defects can outnumber so few carriers. At 300 and 600 K so few carriers cross the gap that they aren't given."]}, "run_times": {"this_property": ["r²SCAN single point, 2 runs (10 atoms): 7 s (25 k-points) and 15 s (128 k-points) on 4 vCPUs (Intel Xeon Platinum 8488C).", "r²SCAN single point with band energies, 2 runs (10 atoms, 25 k-points): 10 s (bands at 3 k-points) and 24 s (bands at 49 k-points) on 4 vCPUs.", "r²SCAN+SOC single point with band energies, 4 runs (10 atoms, 25 k-points): from 20 s (bands at 15 k-points) to 39 s (bands at 53 k-points) on 16 vCPUs, summing to 1.7 min.", "r²SCAN+SOC single point with band energies (10 atoms, 25 k-points, bands at 6 k-points): 49 s on 4 vCPUs (Intel Xeon Platinum 8259CL).", "Gaussian-process model of a hybrid's correction to the bands, 3 runs: 1 to 2 s each on 4 vCPUs, summing to 5 s.", "HSE06+SOC single point with band energies, 5 runs (10 atoms, 25 k-points, bands at 6 k-points, light settings): 83 s to 2.0 min each on 32 vCPUs (AMD EPYC), summing to 8.1 min.", "r²SCAN+SOC single point with band energies, 3 runs (10 atoms, 25 k-points): from 89 s (bands at 61 k-points) to 94 s (bands at 62 k-points) on 16 vCPUs (Intel Xeon), summing to 4.6 min.", "BoltzTraP2, band interpolation and Boltzmann transport, 3 runs (10 atoms, 16 bands): from 24 s to 29 s (both of those: 274 irreducible k-points) on 4 vCPUs (AMD EPYC), summing to 79 s.", "Together these used 6.2 vCPU-hours."]}}